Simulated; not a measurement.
{"formula": "Mg4TiN4", "space_group": "P-1", "property": "point defect", "of": {"defect": "Al on Ti's site"}, "method": {"name": "r²SCAN supercell at one k-point, searched from several starting structures in PBEsol, relaxed in VASP, given its energies by single points in our DFT code, corrected for its size, and set against HSE06's band edges", "program": "VASP 6.6.1 for the supercells' structures, with our DFT code for their energies, our DFT code for the band edges and the permittivity, and pydefect 0.10.1 for the correction", "known_error": "Twenty-four acceptors' levels were 0.26 eV from measured ones on average, and mostly too deep, and localised holes were up to 0.8 eV too deep; formation energies were 0.5 eV off for Schottky and Frenkel pairs, nearly all in halides, and a like calculation of neutral oxygen vacancies was 0.8 eV off. All those tests but the oxygen vacancies' had VASP's energies for the supercells, and not our DFT code's. The cells weren't relaxed again in our DFT code, which would usually change the energies only slightly. A capture's relaxation and emission peak are more sensitive to that."}, "notes": ["Charges from +1 to −1 were calculated, in a supercell of 72 atoms whose images lie 10.2 Å apart. There, at one mean-value k-point, away from Γ, VASP relaxed eight defect structures with PBEsol, and then, with r²SCAN, the best at each charge that the defect held. A relaxation stops, often at its first step in the second functional, once it is predicted to gain under 4 meV more in the first or 8 meV in the second, and that gain is counted. One that runs out of steps may have up to 50 meV left. The size correction (after Kumagai and Oba) uses a static permittivity of 11.7 to 13.0 by axis.", "Aligned by the mean electrostatic potential, HSE06's valence-band top lies 0.58 eV below r²SCAN's, and its conduction-band bottom 0.01 eV below r²SCAN's, whose gap is 2.22 eV with the supercell's settings. Unless it is said below, a deep level stays put while those edges move, so its depth changes by that edge's shift.", "The remaining notes are on the crystal's structure and ground state.", "The gap in r²SCAN is typically 20 to 30% too narrow, by our tests."], "caution": "Some of these results are doubtful; see the notes after them.", "structure": {"cell": {"a": 5.424, "b": 5.443, "c": 8.218, "alpha": 70.68, "beta": 83.59, "gamma": 68.87}, "sites": [["Mg", "2i", 0.2267, 0.3235, 0.2957], ["Mg", "2i", 0.2366, 0.5549, 0.9259], ["Mg", "2i", 0.242, 0.9793, 0.0867], ["Mg", "2i", 0.2548, 0.7401, 0.5028], ["Ti", "2i", 0.2222, 0.1072, 0.7301], ["N", "2i", 0.0063, 0.9148, 0.696], ["N", "2i", 0.01, 0.309, 0.8792], ["N", "2i", 0.3404, 0.3196, 0.5267], ["N", "2i", 0.4929, 0.8088, 0.8915]], "relaxed_in": "r²SCAN", "starting_structure": "a calculated one from the Materials Project"}, "values": {"host_band_gap_eV": 2.78, "stable_charges": [0, -1], "further_charges_may_be_stable": true, "transition_levels": [{"charges": "0/-1", "above_valence_band_eV": 0.93, "below_conduction_band_eV": 1.85, "kind": "hole localised at the defect"}], "formation_energy_with_fermi_level_at_valence_band_top_eV": {"0": 1.5, "-1": 2.43}, "formation_energy_with_fermi_level_in_mid_gap_eV": 1.04, "growth_for_these_energies": {"favours_the_defect": "most", "chemical_potentials_from_elements_at_0_K_eV": {"Al": -2.23, "Ti": -3.35}, "in_equilibrium_with": ["the phases into which the crystal would decompose, in its place", "N₂ gas at 1000 K and 1 bar", "solid Mg₃N₂ from the Materials Project", "solid MgTiN₂ from the Materials Project", "solid AlN from the Materials Project"]}, "unpaired_electrons": {"0": 1, "-1": 0}, "capture_of_a_carrier": {"charge_before": 0, "captures": "electron", "zero_phonon_line_eV": 1.85, "relaxation_energy_eV": 0.6, "mean_phonon_energy_meV": 65, "huang_rhys_factor": 9.2, "classical_barrier_to_nonradiative_capture_eV": 0.66, "emission_peak_if_radiative_eV": 1.25, "emission_width_at_300_K_eV": 0.5}}, "ground_state": {"method": "r²SCAN", "program": "our DFT code", "energy_above_hull_meV_per_atom": 34, "magnetic_order": "none"}, "notes_on_the_results": {"notes": ["The formation energies and levels are from single points in our DFT code with r²SCAN, at the same k-point, on the structures that VASP relaxed: the perfect cell's and the defect's at charges of 0 and −1, and also as the trapped hole distorts it. The elements' energies are our DFT code's too, as the chemical potentials are. The structures, the spins, the orbitals that decide which states count and the relaxation that follows a capture are VASP's. So are r²SCAN's own gap and band edges above, and the energy by which the perfect crystal traps a carrier, which therefore compares only roughly with the energies here. Any other structure's energy is VASP's, plus the two codes' difference at the nearest of those charges.", "At the level (0/−1) the hole is localised on a pair of N that were 2.97 Å apart. Its energy is taken from the orbital that it empties, in the distorted cell with that orbital filled, since r²SCAN would spread it out, and moves with the valence-band top from r²SCAN to HSE06. It isn't known whether the defect can turn positive, since no starting structure put a second hole into the first one's distortion.", "At a charge of −1, it has 4 N at 1.86 to 1.97 Å, where Ti had 4 N at 1.89 to 1.96 Å. At a charge of 0 the defect has the localised hole. It is shared by two N, which close from 2.97 to 2.83 Å and hold 46% and 19% of its orbital.", "These energies put the crystal 34 meV per atom above its competing phases of other formulas, so it is taken as level with them, which narrows the chemical potentials' range or fixes them.", "At a charge of 0 the defect can capture an electron from the conduction-band bottom, which frees 1.85 eV. The atoms then move, by 1.2 amu^½ Å in mass-weighted distance, and give 0.60 eV to phonons, so the emission peaks at 1.25 eV. Of that relaxation, 0.22 eV is the correction for the cell's size, mostly for the ions' polarisation beyond it. The motion and its forces are only those within the cell. By the forces that set off that motion, the phonons' mean energy is 65 meV, and so the Huang–Rhys factor is 9.2. That makes the band 0.46 eV wide at half its height in the cold, and 0.50 eV at 300 K. The two states' parabolas cross 0.66 eV up, which is the classical barrier to capture without light. Any error in HSE06's gap passes into these energies. Stiff modes rule the phonons' mean energy, so the Huang–Rhys factor is a lower bound. In our tests in GaN, this method's emission peaks were 0.15 to 0.9 eV too low.", "By this method a hole also traps itself in the perfect crystal, by 0.30 eV, so no more than the rest of its depth binds it to the defect.", "N₂ is taken as no richer than at 1000 K and 1 bar, and all else is at 0 K. With the Fermi level less than 0.35 eV below the conduction-band bottom its energy is below zero, so it would form until it had pushed the Fermi level back.", "Only the nearest neighbours are listed, so longer bonds may be left out. HSE06 often makes so wide a gap too narrow, by a few tenths of an eV or, in the widest, by over 2 eV, so levels may lie further from one edge or both than is given, and one just inside the true gap may be missed. The edges' error also passes into the formation energies of charged states, and of those with a shallow or localised carrier."]}, "run_times": {"this_property": ["Our DFT code, r²SCAN single point (18 atoms, 60 k-points): 14 s on 4 vCPUs (Intel Xeon 6975P-C).", "Our DFT code, HSE06 single point with band energies (18 atoms, 60 k-points, bands at 1 k-point): 93 s on 16 vCPUs (Intel Xeon).", "Our DFT code, r²SCAN single point with band energies (18 atoms, 120 k-points, bands at 4 k-points): 26 s on 4 vCPUs (Intel Xeon Platinum 8488C).", "Our DFT code, r²SCAN DFPT Γ-point phonons, permittivity and Born charges with their ground state (18 atoms, 75 k-points, further k-points of its own for the field's response): 61 s on 16 vCPUs (AMD EPYC).", "pydefect, finite-size charge corrections, 14 runs: 3 to 4 s each on 4 vCPUs (AMD EPYC), summing to 48 s.", "Our DFT code, r²SCAN single point, 4 runs (72 atoms, 1 k-point): from 17 s to 83 s (spin-polarised) on 4 vCPUs (Intel Xeon), summing to 3.5 min.", "Our DFT code, r²SCAN single point with band energies (18 atoms, 120 k-points, bands at 14 k-points): 60 s on 4 vCPUs (Intel Xeon).", "Its runs, timed or not, include those on the perfect crystal, and any on an element, but not those behind its hull of competing phases."]}}